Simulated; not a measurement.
{"formula": "Cu2OF2", "space_group": "Fddd", "property": "Bader charges", "method": {"name": "r²SCAN+U (U = 3 eV on Cu), with Bader's analysis of the density", "program": "our DFT code", "known_error": "In our tests on over 100 crystals, our DFT code's and VASP's mean charges of an element differed by 0.01 e in the median, and by about 0.3 e at most, in perchlorates, where our DFT code's match a calculation with all the electrons."}, "notes": ["A Bader charge is not an oxidation state: in a salt it's usually smaller, and in an alloy it also counts how the atoms share the space.", "Our own script averages the atoms' charges, and gives any maximum of the density on a bond between two like atoms of a non-metal or metalloid to those atoms.", "The remaining notes are on the crystal's structure and ground state.", "In our tests on five chlorides and bromides, the gap in r²SCAN with a U was up to 1.5 eV too narrow. We have tested no fluoride, whose gap may be several eV too narrow.", "r²SCAN+U can choose the wrong magnetic order, or give one to a crystal that really has none.", "With a U, an order of the d orbitals can distort a crystal far more than it really does."], "caution": "The crystal's structure or ground state is in some doubt; see the notes after the results.", "values": {"mean_charges_e": {"Cu": 1.3, "O": -1.15, "F": -0.72}, "mean_basin_volumes_Å3": {"Cu": 11.8, "O": 12.7, "F": 16.3}}, "structure": {"origin_choice": 2, "cell": {"a": 5.976, "b": 9.576, "c": 10.151}, "sites": [["Cu", "16c", 0, 0, 0], ["O", "8a", 0.125, 0.125, 0.125], ["F", "16g", 0.125, 0.125, 0.3807]], "relaxed_in": "r²SCAN+U (U = 3 eV on Cu)", "starting_structure": "a calculated one from the Materials Project"}, "ground_state": {"method": "r²SCAN+U", "program": "our DFT code", "energy_above_hull_meV_per_atom": 70, "magnetic_order": "antiferromagnetic"}, "notes_on_the_results": {"notes": ["The basins leave out 5% of the cell, where the density is under 0.001 electrons per bohr³.", "The remaining notes are on the crystal's structure and ground state.", "The crystal's relaxation began in space group I4_1/amd with 10 atoms in the primitive cell, and didn't keep that symmetry.", "The crystal lies 70 meV per atom above another structure of this formula, one from our own calculations in space group C2/c.", "Against the structure on which the magnetic orders were first compared, the lowest one's relaxation strains the crystal by up to 28.9%."]}, "run_times": {"this_property": ["Our DFT code, r²SCAN+U single point with Bader charges (20 atoms, 128 k-points, spin-polarised): 48 s on 16 vCPUs (AMD EPYC)."]}}